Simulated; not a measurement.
{"formula": "Li4Sr3As2P2", "space_group": "Immm", "property": "relaxed structure and formation energy", "method": {"name": "r²SCAN", "program": "dft", "known_error": "On compounds other than oxides and halides in our tests, it missed measured formation enthalpies by 0.06 eV per atom and volumes by 1.6% on average. Its competing phases and elements may have used any of our builds. Put on one zero, their energies agreed within 0.13 meV per atom in nine of ten, but about one magnetic run in fifty ended in another state."}, "notes": ["A learned potential took the relaxation's first steps, and DFT finished it. No distortion of lower symmetry was looked for, except any that an order of spins or orbitals brings, so the crystal may be unstable against one.", "The hull is built from a list of measured and predicted phases of these elements, in the same method. Most of those were relaxed by a learned potential and then loosely by DFT, which in a few left the potential's cell as it was.", "A label such as Sr1 counts that element's sites, in the structure's order.", "Our list of phases has no other structure of this formula, so none was compared."], "caution": "Some of these results are doubtful; see the notes after them.", "values": {"formation_energy_eV_per_atom": -1.116, "energy_above_hull_meV_per_atom": 0, "cohesive_energy_eV_per_atom": 3.32, "band_gap_eV": 0.31, "gap_is_direct": false, "least_direct_gap_eV": 0.57, "density_g_per_cm3": 3.66, "volume_Å3_per_atom": 20.75, "magnetic_order": "none", "dimensions_of_bonding": 3, "is_polar": false, "nearest_neighbours_Å": {"P–P": 2.28, "Li–As": 2.67, "Sr–As": 3.13, "Li–Sr": 3.14}, "neighbours": {"Li": "3 As (2 at 2.67 and 1 at 2.69 Å), 1 Li at 2.71 Å, 1 P at 2.76 Å and 3 Sr (2 at 3.14 and 1 at 3.21 Å) [LiAs₃P tetrahedron, angles 105 to 114°]", "Sr1": "2 As at 3.13 Å, 4 P at 3.21 Å, 8 Li at 3.68 Å and 4 Sr at 3.93 Å [SrAs₂P₄ octahedron]", "Sr2": "6 Li (4 at 3.14 and 2 at 3.21 Å), 4 P at 3.15 Å, 4 As (2 at 3.26 and 2 at 3.65 Å) and 3 Sr (1 at 3.81 and 2 at 3.93 Å)", "As": "6 Li (4 at 2.67 and 2 at 2.69 Å) and 5 Sr (1 at 3.13, 2 at 3.26 and 2 at 3.65 Å)", "P": "1 P at 2.28 Å, 2 Li at 2.76 Å and 6 Sr (4 at 3.15 and 2 at 3.21 Å)"}, "lowest_mixture_of_other_formulas": [{"formula": "Li4Sr3As4", "space_group": "Immm", "share_of_atoms": 0.5, "formation_energy_eV_per_atom": -1.126, "structure_is_by_analogy": true}, {"formula": "Li4Sr3P4", "space_group": "Immm", "share_of_atoms": 0.5, "formation_energy_eV_per_atom": -1.089, "structure_is_by_analogy": true}], "energy_above_that_mixture_meV_per_atom": -9}, "structure": {"cell": {"a": 4.474, "b": 6.884, "c": 14.819}, "sites": [["Li", "8l", 0, 0.3033, 0.3252], ["Sr", "2a", 0, 0, 0], ["Sr", "4j", 0.5, 0, 0.3713], ["As", "4i", 0, 0, 0.2111], ["P", "4h", 0, 0.1659, 0.5]], "relaxed_in": "r²SCAN", "before_relaxation": {"source": "a calculated one from the Open Quantum Materials Database", "space_group": "Immm", "cell": {"a": 4.472, "b": 6.873, "c": 14.78}, "sites": [["Li", "8l", 0, 0.3033, 0.3261], ["Sr", "2a", 0, 0, 0], ["Sr", "4j", 0.5, 0, 0.3716], ["As", "4i", 0, 0, 0.2111], ["P", "4h", 0, 0.1664, 0.5]]}}, "notes_on_the_results": {"notes": ["With a gap as narrow as this crystal's, r²SCAN can put the wrong valley lowest, as it does in Ge.", "Through its 3 As and 1 P, Li shares faces with 3 Sr, edges with 3 Li and 2 Sr, and corners with 10 Li (Li–As/P–Li 102 to 157°) and 8 Sr. Through its 2 As and 4 P, Sr1 shares faces with 4 Sr, edges with 8 Li and 2 Sr, and corners with 4 Li and 12 Sr (Sr–As/P–Sr 137 to 139°). Through its 4 As and 4 P, Sr2 shares faces with 6 Li and 5 Sr, edges with 6 Sr, and corners with 14 Li and 8 Sr.", "The formation energy is relative to bcc Li, fcc Sr (ferromagnetic in r²SCAN, unlike the real metal; the moments lower that metal by about 8 meV per Sr atom), black As (not its usual form) and black P (measured enthalpies usually start from red P or else from white P, which lies higher).", "The relaxed crystal is itself among the listed phases, one from OQMD.", "No moments survive from a start with parallel spins.", "The band gap is indirect, from the zone-boundary point k = (0, 0, 1) to a point near k = (0, 0.51, 0.04). The least direct gap lies at a point near k = (0, 0.48, 0.03). Here k is in the reciprocal axes of the conventional cell.", "In r²SCAN, a gap as narrow as this crystal's is often half the real one, or less."]}, "run_times": {"relaxation_and_ground_state": ["The learned potential PET-MAD, first guess at the structure, which DFT may not use (11 atoms): 8 s on 4 vCPUs (AMD EPYC).", "r²SCAN single point, 4 runs (11 atoms): from 9 s (48 k-points, light settings) to 19 s (48 k-points, spin-polarised) on 4 vCPUs (Intel Xeon), summing to 58 s.", "r²SCAN relaxation (11 atoms, 96 k-points, 5 steps): 10 s on 16 vCPUs (Intel Xeon).", "r²SCAN single point with band energies (11 atoms, 120 k-points, bands at 109 k-points): 18 s on 16 vCPUs (AMD EPYC).", "r²SCAN single point with band energies, 4 runs (11 atoms, 120 k-points): from 12 s (bands at 22 k-points) to 19 s (bands at 11 k-points) on 4 vCPUs (Intel Xeon), summing to 65 s.", "Together these used 16 vCPU-minutes."]}}